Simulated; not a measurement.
{"formula": "GeAs4S8", "space_group": "F-43m", "property": "quasiparticle band gap", "method": {"name": "G₀W₀ from r²SCAN, without phonons or spin–orbit coupling, but for the values that name the coupling", "program": "dft", "known_error": "In our one test on a crystal of molecules or rare-gas atoms, argon, G₀W₀ from r²SCAN was a few tenths of an eV narrower than the measured band gap."}, "notes": ["For the gap with spin–orbit coupling, each band edge is moved as the coupling moves it in r²SCAN.", "The DFT code gives the quasiparticle levels, and our own scripts extrapolate them in plane waves and k-points and interpolate them onto a denser mesh of k-points."], "structure": {"cell": {"a": 10.576}, "sites": [["Ge", "4a", 0, 0, 0], ["As", "16e", 0.3857, 0.3857, 0.3857], ["S", "16e", 0.1213, 0.1213, 0.1213], ["S", "16e", 0.615, 0.615, 0.615]], "relaxed_in": "r²SCAN", "starting_structure": "a calculated one from the Open Quantum Materials Database"}, "values": {"band_gap_eV": 1.49, "gap_type": "indirect", "valence_top_at": "X", "conduction_bottom_at": "L", "least_direct_gap_eV": 2.06, "least_direct_gap_at": "L", "numerical_error_eV": 0.06, "quasiparticle_weight_at_valence_top": 0.74, "quasiparticle_weight_at_conduction_bottom": 0.77, "gap_between_the_same_states_in_r²SCAN_eV": 1.03, "gap_between_the_same_states_with_bare_exchange_eV": 6.1, "band_gap_with_spin_orbit_eV": 1.47, "least_direct_gap_with_spin_orbit_eV": 2.05}, "ground_state": {"method": "r²SCAN", "program": "dft", "energy_above_hull_meV_per_atom": 93, "band_gap_eV": 1.03, "magnetic_order": "none"}, "notes_on_the_results": {"notes": ["On 64 k-points, with the screening and the empty bands cut off at 100 eV, G₀W₀'s gap is an unconverged 1.42 eV. Extrapolating the mesh, from 16 and 64 points, changes that by 0.00 eV. Extrapolating the basis, by runs with harder PAW files and cutoffs of up to 260 eV on a coarser mesh, and by a remainder that is fitted to higher cutoffs in small cells, changes it by +0.06 eV. The numerical error is about ±0.06 eV, mostly from the basis.", "Spin–orbit coupling changes r²SCAN's gap by under 0.02 eV.", "Excitons absorb light below this gap, in a crystal of molecules or rare-gas atoms by several tenths of an eV to several eV."]}, "run_times": {"this_property": ["G₀W₀@r²SCAN quasiparticle energies with their ground state, 4 runs (13 atoms): from 13 s (4 k-points, 732 bands, 100 eV screening cutoff) to 60 s (4 k-points, 1,484 bands, 165 eV screening cutoff) on 4 vCPUs (Intel Xeon), summing to 2.4 min.", "G₀W₀@r²SCAN quasiparticle energies with their ground state, 2 runs (13 atoms): 44 s (4×4×4 k-mesh, 732 bands, 100 eV screening cutoff) and 65 s (4 k-points, 2,876 bands, 260 eV screening cutoff) on 16 vCPUs (Intel Xeon).", "r²SCAN single point with band energies (13 atoms, 3×3×3 k-mesh, bands at 4 k-points): 7 s on 4 vCPUs (Intel Xeon).", "r²SCAN+SOC single point with band energies (13 atoms, 3×3×3 k-mesh, with a search for the band edges over many further k-points): 10 s on 16 vCPUs (Intel Xeon).", "Together these used 42 vCPU-minutes."]}}